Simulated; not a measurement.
{"formula": "La2Pd3PtP4", "space_group": "P-4m2", "property": "relaxed structure and formation energy", "method": {"name": "r²SCAN", "program": "dft", "known_error": "On compounds other than oxides and halides in our tests, it missed measured formation enthalpies by 0.06 eV per atom and volumes by 1.6% on average. Its competing phases and elements may have used any of our builds. Put on one zero, their energies agreed within 0.13 meV per atom in nine of ten, but about one magnetic run in fifty ended in another state."}, "notes": ["A learned potential took the relaxation's first steps, and DFT finished it. No distortion of lower symmetry was looked for, except any that an order of spins or orbitals brings, so the crystal may be unstable against one.", "The values with spin–orbit coupling rest on a further run, with no atom moved. All the others leave it out.", "The hull is built from a list of measured and predicted phases of these elements, in the same method. Most of those were relaxed by a learned potential and then loosely by DFT, which in a few left the potential's cell as it was.", "In our tests the cohesive energies of 22 transition metals missed by 0.4 eV per atom on average, and a compound carries its elements' errors in proportion.", "The states at the Fermi level are averaged over about 0.1 eV.", "A label such as Pd1 counts that element's sites, in the structure's order.", "Our list of phases has no other structure of this formula, so none was compared."], "structure": {"cell": {"a": 4.353, "c": 9.516}, "sites": [["La", "2g", 0, 0.5, 0.2551], ["Pd", "1a", 0, 0, 0], ["Pd", "2g", 0, 0.5, 0.6137], ["Pt", "1b", 0.5, 0.5, 0], ["P", "1c", 0.5, 0.5, 0.5], ["P", "1d", 0, 0, 0.5], ["P", "2g", 0, 0.5, 0.8697]], "relaxed_in": "r²SCAN", "before_relaxation": {"source": "a calculated one from the Alexandria database", "space_group": "P-4m2", "cell": {"a": 4.351, "c": 9.594}, "sites": [["La", "2g", 0, 0.5, 0.2551], ["Pd", "1a", 0, 0, 0], ["Pd", "2g", 0, 0.5, 0.6148], ["Pt", "1b", 0.5, 0.5, 0], ["P", "1c", 0.5, 0.5, 0.5], ["P", "1d", 0, 0, 0.5], ["P", "2g", 0, 0.5, 0.8686]]}}, "values": {"formation_energy_eV_per_atom": -1.07, "energy_above_hull_meV_per_atom": 101, "cohesive_energy_eV_per_atom": 5.01, "band_gap_eV": 0.0, "states_at_fermi_level_per_eV_per_atom": 0.3, "unenhanced_sommerfeld_coefficient_mJ_per_K2_per_mol_of_atoms": 0.7, "density_g_per_cm3": 8.44, "volume_Å3_per_atom": 18.03, "magnetic_order": "none", "formation_energy_with_spin_orbit_eV_per_atom": -1.064, "band_gap_with_spin_orbit_eV": 0.0, "states_at_fermi_level_with_spin_orbit_per_eV_per_atom": 0.3, "dimensions_of_bonding": 3, "is_polar": false, "nearest_neighbours_Å": {"Pd–P": 2.43, "Pt–P": 2.5, "La–P": 3.19}, "neighbours": {"La": "8 P (4 at 3.19 and 4 at 3.30 Å), 7 Pd (2 at 3.26, 4 at 3.32 and 1 at 3.41 Å) and 2 Pt at 3.26 Å [1 more P at 3.67 Å]", "Pd1": "4 P at 2.50 Å, 4 Pt at 3.08 Å and 4 La at 3.26 Å [PdP₄ tetrahedron, angles 104 to 121°]", "Pd2": "5 P (4 at 2.43 and 1 at 2.44 Å) and 5 La (4 at 3.32 and 1 at 3.41 Å) [distorted PdP₅ square pyramid]", "Pt": "4 P at 2.50 Å, 4 Pd at 3.08 Å and 4 La at 3.26 Å [PtP₄ tetrahedron, angles 104 to 121°]", "P1 and P2": "4 Pd at 2.43 Å and 4 La at 3.19 Å", "P3": "3 Pd (1 at 2.44 and 2 at 2.50 Å), 2 Pt at 2.50 Å and 4 La at 3.30 Å"}, "shortest_distances_of_other_pairs_Å": {"Pd–Pd": 3.76}, "lowest_mixture_of_other_formulas": [{"formula": "La2Pd4P3", "space_group": "I-4m2", "share_of_atoms": 0.6, "formation_energy_eV_per_atom": -1.188, "structure_is_by_analogy": true}, {"formula": "PtP2", "space_group": "Pa-3", "share_of_atoms": 0.2, "formation_energy_eV_per_atom": -0.794, "structure_is_from": "the Materials Project"}, {"formula": "LaPdP", "space_group": "P6_3/mmc", "share_of_atoms": 0.1, "formation_energy_eV_per_atom": -1.442, "structure_is_from": "the Materials Project"}, {"formula": "LaPtP", "space_group": "P6_3/mmc", "share_of_atoms": 0.1, "formation_energy_eV_per_atom": -1.553, "structure_is_from": "the Materials Project"}], "energy_above_that_mixture_meV_per_atom": 101}, "notes_on_the_results": {"notes": ["Through its 8 P, La shares faces with 4 La and 5 Pd, edges with 4 La, 2 Pd and 2 Pt, and corners with 4 La, 8 Pd and 4 Pt. Through its 4 P, Pd1 shares edges with 4 La and 4 Pt, and corners with 8 La and 8 Pd (Pd–P–Pd 120 to 121°). Through its 5 P, Pd2 shares faces with 5 La, edges with 4 Pd, and corners with 4 La, 6 Pd (Pd–P–Pd 120 to 127°) and 2 Pt. Through its 4 P, Pt shares edges with 4 La and 4 Pd, and corners with 8 La, 4 Pd and 4 Pt (Pt–P–Pt 121°).", "The formation energy is relative to double hcp La, fcc Pd (ferromagnetic in r²SCAN, unlike the real metal; the moments lower that metal by about 10 meV per Pd atom), fcc Pt and black P (measured enthalpies usually start from red P or else from white P, which lies higher).", "No lower state came from starting with parallel spins.", "Its electrons could fill whole bands, but these overlap the next by at least 1.53 eV."]}, "run_times": {"relaxation_and_ground_state": ["The learned potential PET-MAD, first guess at the structure, which DFT may not use (10 atoms): 12 s on 4 vCPUs (AMD EPYC).", "r²SCAN single point, 5 runs (10 atoms): from 12 s (192 k-points, light settings) to 24 s (486 k-points) on 4 vCPUs (AMD EPYC), summing to 89 s.", "r²SCAN relaxation (10 atoms, 216 k-points, 5 steps): 24 s on 4 vCPUs (AMD EPYC).", "r²SCAN relaxation (10 atoms, 486 k-points, 4 steps): 12 s on 16 vCPUs (AMD EPYC).", "r²SCAN single point with band energies (10 atoms, 256 k-points, bands at 126 k-points): 13 s on 16 vCPUs (AMD EPYC).", "r²SCAN single point with density of states (10 atoms, 147 k-points, 1,176-point k-mesh for the density of states): 23 s on 4 vCPUs (AMD EPYC).", "r²SCAN+SOC single point with density of states (10 atoms, 147 k-points, 1,176-point k-mesh for the density of states): 32 s on 16 vCPUs (AMD EPYC).", "Together these used 25 vCPU-minutes."]}}